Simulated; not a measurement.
{"material": "I4/mcm Hf₂Si(211) on R-3m PtCoO₂(01-12)", "family": "joints between two conductors", "design": {"substrate": "PtCoO2", "film": "Hf2Si", "fit": 1}, "method": "One abrupt interface between two stoichiometric slabs in vacuum, at 0 K, with the film strained to the substrate. Indices are on the axes of each space group's standard setting. Each crystal was relaxed beforehand in r²SCAN+rVV10 in VASP. The learned potential PET-MAD ranked its faces and endings, and with D3 chose the arrangement, and but for magnetic metals and some other magnets set the film's thinning and inner displacements and each slab's far face, which DFT holds as they are. r²SCAN+rVV10 in our DFT code (PAW, 480 eV, dipole correction) relaxed up to 6 Å on each side of the interface, and the same atoms of each slab alone, for up to three pairs of endings. The values are those of the pair with the highest work of separation less the cost of its two cuts, which is the potential's less what the bare slabs gain in DFT.", "check_against_measurements": {"summary": "The works were compared with published values for 30 pairs. The 6 pairs of solid elements, whose values rest on estimated surface energies, were 0.27 J/m² off (root mean square), but the 24 of a metal on a carbide, nitride or boride, mostly measured as liquid drops and then raised by 28% (the median by which the solid metals' calculated surface energies exceed their liquids' measured surface tensions), were 1.3 J/m² too high on average, and their differences hardly beat predicting none (1.15 against 1.26 J/m²). The work functions of 41 faces, nearly all of elements, were 0.31 eV off, and 0.11 eV too low on average. Works between other compounds, and the distance, are unchecked. About a fifth of the library was added after this comparison: most of its magnets, ordered alloys and semimetals, every crystal of over 24 atoms, and those with Pr, Nd or a noble gas.", "properties": {"work of separation": {"bar": "missed, with an error in a change of 1.18 J/m², against a bar of 0.45 and 1.44 for predicting no change", "least_change_taken_as_resolved": "1.45 J/m²"}, "contact potential": {"bar": "missed, with an error in a change of 0.41 eV, against a bar of 0.30 and 0.82 for predicting no change", "least_change_taken_as_resolved": "0.45 eV"}}}, "warnings": ["Nothing tests how far the two crystals would react in time, or whether this interface could be grown. Other faces, endings or oxygen contents can give very different values."], "substrate": {"formula": "PtCoO2", "space_group": "R-3m", "lattice_lengths_A": [2.815, 2.815, 17.819], "face": "(01-12)", "cells_in_the_ending": 1, "outer_planes_before_relaxing": "O, PtCo at 0.5 Å, O at 1.1 Å, O at 2.4 Å", "on_the_relaxed_bare_face": "each element's outermost atom lies at a depth of 0.0 Å for O, 0.5 Å for Co and 0.6 Å for Pt", "bare_work_function_eV": 5.01}, "film": {"formula": "Hf2Si", "space_group": "I4/mcm", "lattice_lengths_A": [6.538, 6.538, 5.157], "face": "(211)", "cells_in_the_ending": 1, "outer_planes_before_relaxing": "HfSi, Hf₂ at 0.6 Å, HfSi at 1.2 Å, HfSi at 2.7 Å", "on_the_relaxed_bare_face": "each element's outermost atom lies at a depth of 0.0 Å for Si and 0.4 Å for Hf", "note": "The lattice lengths are the unstrained crystal's, and the bare levels the strained film's.", "bare_work_function_eV": 4.25}, "fit": "2 cells of Hf₂Si(211) on 5 of PtCoO₂(01-12), with [01-1] along [4-3-11], in 86.7 Å² and 160 atoms; the film is strained by +3.9% and −3.7% in the plane and +0.5% along its normal", "values": {"work_of_separation_J_per_m2": 3.86, "shortest_distance_across_A": 1.99, "contact_potential_eV": -0.75}, "standard_errors": {}, "definitions": {"work_of_separation_J_per_m2": "The energy to part the interface into two relaxed slabs, with the film still strained.", "shortest_distance_across_A": "The shortest distance between an atom of the substrate and one of the film.", "contact_potential_eV": "The film's work function less the substrate's, on the bare faces that join."}, "search": ["the learned potential PET-MAD, with D3's dispersion, relaxed 32 placings, and has a work of separation of 4.11 J/m² for this one", "PtCoO₂ ends, before relaxing and in one cell of its face, in O, PtCo at 0.5 Å, O at 1.1 Å, O at 2.4 Å", "Hf₂Si ends, before relaxing and in one cell of its face, in HfSi, Hf₂ at 0.6 Å, HfSi at 1.2 Å, HfSi at 2.7 Å"], "other_endings": [], "bonding": "shortest distance across 1.99 Å (Si–O, the film's atom first); contacts within 1.17 times their covalent radii and 0.7 Å of both atoms' shortest: Si–O 1.2 per nm² at 1.99 Å, Hf–O 11.5 per nm² at 2.09–2.62 Å, Si–Co 2.3 per nm² at 2.33–2.35 Å, Si–Pt 2.3 per nm² at 2.41 Å, Hf–Pt 5.8 per nm² at 2.61–3.12 Å, Hf–Co 11.5 per nm² at 2.62–3.11 Å", "structure": {"cell_A": [[-5.631, 6.158, 0.0], [-8.446, -6.158, 0.0], [0.0, 0.0, 36.0]], "symbols": "O Co Pt O O Co Pt O O Co Pt O O Co Pt O O Co Pt O O Co Pt O O Co Pt O O Co Pt O O Co Pt O O Co Pt O O Co Pt O O Co Pt O O Co Pt O O Co Pt O O Co Pt O O Co Pt O O Co Pt O O Co Pt O O Co Pt O O Co Pt O O Co Pt O O Co Pt O O Co Pt O O Co Pt O O Co Pt O Si Hf Hf Hf Hf Si Si Hf Hf Hf Hf Si Si Hf Hf Hf Hf Si Si Hf Hf Hf Hf Si Si Hf Hf Hf Hf Si Si Hf Hf Hf Hf Si Si Hf Hf Hf Hf Si Si Hf Hf Hf Hf Si Si Hf Hf Hf Hf Si Si Hf Hf Hf Hf Si", "substrate_atoms": 100, "positions_from_the_learned_potential_A": [[-9.85, 2.41, 6.5], [-5.63, -2.67, 7.01], [-9.85, 0.53, 7.06], [-4.22, -1.44, 7.47], [-5.63, -3.07, 8.82], [-4.22, -1.92, 9.32], [-11.26, 1.15, 9.36], [-5.63, -0.78, 9.85], [-4.22, -2.43, 11.14], [-5.63, -1.29, 11.67], [-9.85, 1.79, 11.67], [-4.22, -0.14, 12.18], [-5.63, -1.78, 13.48], [-4.23, -0.63, 13.99], [-5.63, -3.73, 13.97], [-11.25, 0.52, 14.51], [-4.24, -1.17, 15.78], [-11.22, -0.06, 16.47], [-9.84, 3.07, 16.38], [-9.87, 1.13, 17.04], [-7.04, 2.41, 6.5], [-8.44, 3.49, 7.01], [-7.04, 0.53, 7.06], [-7.04, 4.72, 7.47], [-8.45, 3.09, 8.82], [-7.04, 4.24, 9.32], [-8.45, 1.15, 9.36], [-2.81, -0.78, 9.85], [-7.04, 3.73, 11.14], [-2.82, -1.29, 11.67], [-7.04, 1.79, 11.67], [-1.41, -0.14, 12.2], [-2.81, -1.78, 13.49], [-1.41, -0.63, 14.02], [-8.44, 2.43, 14.0], [-8.43, 0.52, 14.55], [-7.08, 4.99, 15.93], [-8.42, -0.08, 16.51], [-7.01, 3.03, 16.4], [-6.95, 1.1, 17.05], [-4.22, 2.41, 6.5], [-5.63, 3.49, 7.01], [-4.22, 0.53, 7.06], [-12.67, -1.44, 7.47], [-5.63, 3.09, 8.82], [-4.22, 4.24, 9.32], [-5.63, 1.15, 9.36], [-5.63, 5.38, 9.85], [-4.22, 3.73, 11.14], [-5.63, 4.87, 11.67], [-4.22, 1.79, 11.67], [-12.67, -0.14, 12.21], [-5.63, 4.38, 13.5], [-12.67, -0.62, 14.03], [-5.64, 2.44, 13.97], [-5.64, 0.52, 14.51], [-12.68, -1.16, 15.95], [-5.59, -0.06, 16.44], [-4.25, 3.04, 16.31], [-4.24, 1.2, 16.96], [-9.85, -3.74, 6.5], [-11.26, -2.67, 7.01], [-1.41, 0.53, 7.06], [-9.85, -1.44, 7.47], [-11.26, -3.07, 8.82], [-9.85, -1.92, 9.32], [-2.82, 1.15, 9.36], [-11.26, -0.78, 9.85], [-9.85, -2.43, 11.14], [-11.26, -1.29, 11.67], [-9.85, -4.37, 11.67], [-9.85, -0.14, 12.2], [-11.26, -1.77, 13.5], [-9.84, -0.62, 14.02], [-2.81, 2.44, 13.96], [-2.82, 0.52, 14.48], [-9.81, -1.14, 15.88], [-2.88, -0.03, 16.4], [-9.91, -3.08, 16.33], [-1.51, 1.13, 16.84], [-7.04, -3.74, 6.5], [-8.44, -2.67, 7.01], [-12.67, 0.53, 7.06], [-7.04, -1.44, 7.47], [-8.45, -3.07, 8.82], [-7.04, -1.92, 9.32], [-8.45, -5.0, 9.36], [-8.45, -0.78, 9.85], [-7.04, -2.43, 11.14], [-8.45, -1.29, 11.67], [-7.04, -4.37, 11.67], [-7.04, -0.14, 12.2], [-8.44, -1.78, 13.49], [-7.04, -0.63, 14.02], [-8.45, -3.73, 13.98], [-8.45, -5.65, 14.53], [-7.01, -1.15, 15.89], [-0.04, -0.01, 16.46], [-6.99, -3.11, 16.31], [-7.0, -5.05, 16.83], [-7.09, -2.78, 29.5], [-8.49, 1.75, 29.13], [-9.47, -1.5, 28.89], [-4.64, -1.63, 28.79], [-11.27, 1.25, 28.41], [-7.03, -0.46, 28.33], [-11.24, -1.13, 26.9], [-7.11, -2.8, 26.71], [-9.43, 3.12, 26.4], [-8.85, -0.01, 26.25], [-5.58, -0.25, 25.92], [-11.27, 1.18, 25.65], [-5.63, -2.65, 24.38], [-11.33, -1.22, 24.16], [-8.03, -1.44, 23.84], [-7.46, -4.59, 23.65], [-9.79, 1.34, 23.33], [-5.64, -0.31, 23.11], [-9.84, -1.04, 21.82], [-5.71, -2.71, 21.63], [-12.27, 0.13, 21.24], [-7.45, 0.11, 21.09], [-8.38, -3.21, 20.8], [-9.89, 1.25, 20.64], [-4.25, -2.5, 19.37], [-9.84, -1.07, 19.05], [-6.65, -1.34, 18.67], [-11.61, 1.67, 18.56], [-8.4, 1.63, 18.48], [-8.45, -3.17, 18.2], [-2.87, 0.3, 29.5], [-12.71, -1.33, 29.13], [-5.25, 1.58, 28.89], [-8.86, -4.71, 28.79], [-7.04, 4.33, 28.41], [-2.81, 2.62, 28.33], [-7.02, 1.95, 26.9], [-2.89, 0.28, 26.71], [-13.65, 0.04, 26.4], [-4.62, 3.07, 26.25], [-9.8, -3.33, 25.92], [-7.04, 4.26, 25.65], [-1.4, 0.43, 24.38], [-7.11, 1.86, 24.16], [-3.81, 1.64, 23.84], [-3.24, -1.51, 23.65], [-5.57, 4.42, 23.33], [-9.86, -3.39, 23.11], [-5.61, 2.05, 21.78], [-1.47, 0.36, 21.61], [-8.03, 3.22, 21.27], [-3.22, 3.19, 21.05], [-4.16, -0.11, 20.83], [-5.65, 4.32, 20.56], [-8.48, -5.55, 19.33], [-5.53, 2.0, 18.89], [-2.41, 1.74, 18.63], [-7.37, 4.7, 18.5], [-12.65, -1.45, 18.31], [-4.19, -0.42, 18.29]], "relaxed_positions_A": [[-9.85, 2.41, 6.5], [-5.63, -2.67, 7.01], [-9.85, 0.53, 7.06], [-4.22, -1.44, 7.47], [-5.63, -3.07, 8.82], [-4.22, -1.92, 9.32], [-11.26, 1.15, 9.36], [-5.63, -0.78, 9.85], [-4.22, -2.43, 11.14], [-5.63, -1.29, 11.67], [-9.85, 1.79, 11.67], [-4.22, -0.14, 12.17], [-5.64, -1.8, 13.48], [-4.23, -0.64, 13.98], [-5.63, -3.74, 13.97], [-11.25, 0.5, 14.53], [-4.24, -1.19, 15.77], [-11.22, -0.06, 16.47], [-9.84, 3.05, 16.31], [-9.86, 1.14, 17.03], [-7.04, 2.41, 6.5], [-8.44, 3.49, 7.01], [-7.04, 0.53, 7.06], [-7.04, 4.72, 7.47], [-8.45, 3.09, 8.82], [-7.04, 4.24, 9.32], [-8.45, 1.15, 9.36], [-2.81, -0.78, 9.85], [-7.04, 3.73, 11.14], [-2.82, -1.29, 11.67], [-7.04, 1.79, 11.67], [-1.41, -0.14, 12.2], [-2.81, -1.8, 13.48], [-1.41, -0.64, 14.02], [-8.43, 2.42, 13.98], [-8.43, 0.51, 14.53], [-7.07, 4.98, 15.92], [-8.42, -0.09, 16.51], [-7.0, 3.01, 16.4], [-6.94, 1.1, 17.09], [-4.22, 2.41, 6.5], [-5.63, 3.49, 7.01], [-4.22, 0.53, 7.06], [-12.67, -1.44, 7.47], [-5.63, 3.09, 8.82], [-4.22, 4.24, 9.32], [-5.63, 1.15, 9.36], [-5.63, 5.38, 9.85], [-4.22, 3.73, 11.14], [-5.63, 4.87, 11.67], [-4.22, 1.79, 11.67], [-12.67, -0.14, 12.2], [-5.63, 4.37, 13.49], [-12.67, -0.63, 14.03], [-5.63, 2.43, 13.97], [-5.64, 0.51, 14.5], [-12.68, -1.16, 15.94], [-5.59, -0.08, 16.45], [-4.25, 3.01, 16.32], [-4.24, 1.15, 17.0], [-9.85, -3.74, 6.5], [-11.26, -2.67, 7.01], [-1.41, 0.53, 7.06], [-9.85, -1.44, 7.47], [-11.26, -3.07, 8.82], [-9.85, -1.92, 9.32], [-2.82, 1.15, 9.36], [-11.26, -0.78, 9.85], [-9.85, -2.43, 11.14], [-11.26, -1.29, 11.67], [-9.85, -4.37, 11.67], [-9.85, -0.14, 12.2], [-11.26, -1.78, 13.49], [-9.84, -0.63, 14.02], [-2.82, 2.43, 13.97], [-2.82, 0.51, 14.49], [-9.82, -1.15, 15.87], [-2.88, -0.06, 16.39], [-9.91, -3.1, 16.31], [-1.53, 1.12, 16.86], [-7.04, -3.74, 6.5], [-8.44, -2.67, 7.01], [-12.67, 0.53, 7.06], [-7.04, -1.44, 7.47], [-8.45, -3.07, 8.82], [-7.04, -1.92, 9.32], [-8.45, -5.0, 9.36], [-8.45, -0.78, 9.85], [-7.04, -2.43, 11.14], [-8.45, -1.29, 11.67], [-7.04, -4.37, 11.67], [-7.04, -0.14, 12.2], [-8.45, -1.79, 13.49], [-7.04, -0.64, 14.02], [-8.46, -3.74, 13.97], [-8.45, -5.65, 14.54], [-7.02, -1.16, 15.88], [-0.05, -0.02, 16.49], [-6.99, -3.12, 16.29], [-6.99, -5.06, 16.85], [-7.1, -2.73, 29.54], [-8.5, 1.8, 29.17], [-9.48, -1.45, 28.93], [-4.65, -1.58, 28.83], [-11.28, 1.3, 28.45], [-7.05, -0.41, 28.37], [-11.25, -1.08, 26.94], [-7.12, -2.75, 26.75], [-9.44, 3.17, 26.44], [-8.86, 0.04, 26.29], [-5.59, -0.2, 25.96], [-11.28, 1.23, 25.69], [-5.64, -2.6, 24.42], [-11.34, -1.17, 24.2], [-8.04, -1.39, 23.88], [-7.47, -4.54, 23.69], [-9.8, 1.4, 23.37], [-5.65, -0.26, 23.15], [-9.85, -0.99, 21.86], [-5.71, -2.66, 21.68], [-12.26, 0.19, 21.29], [-7.46, 0.15, 21.14], [-8.38, -3.15, 20.84], [-9.88, 1.3, 20.66], [-4.26, -2.45, 19.39], [-9.87, -1.05, 19.08], [-6.65, -1.27, 18.7], [-11.63, 1.7, 18.59], [-8.41, 1.64, 18.48], [-8.44, -3.1, 18.22], [-2.88, 0.35, 29.54], [-12.72, -1.27, 29.17], [-5.26, 1.63, 28.93], [-8.87, -4.66, 28.83], [-7.05, 4.38, 28.45], [-2.82, 2.67, 28.37], [-7.03, 2.0, 26.94], [-2.9, 0.33, 26.75], [-13.67, 0.09, 26.44], [-4.63, 3.12, 26.29], [-9.81, -3.28, 25.96], [-7.06, 4.31, 25.69], [-1.42, 0.48, 24.42], [-7.12, 1.91, 24.2], [-3.82, 1.69, 23.88], [-3.25, -1.46, 23.69], [-5.58, 4.47, 23.37], [-9.87, -3.34, 23.15], [-5.62, 2.1, 21.82], [-1.47, 0.42, 21.66], [-8.03, 3.27, 21.31], [-3.23, 3.24, 21.09], [-4.16, -0.05, 20.87], [-5.66, 4.4, 20.58], [-8.48, -5.51, 19.38], [-5.58, 2.03, 18.96], [-2.42, 1.8, 18.66], [-7.38, 4.73, 18.51], [-12.65, -1.46, 18.3], [-4.17, -0.35, 18.31]], "largest_force_eV_per_A": 0.032}, "run_times": ["structure search with the learned potential PET-MAD and D3 (160 atoms): 381 s on 16 vCPUs (AMD EPYC).", "r²SCAN+rVV10 relaxation of a slab in our DFT code, 3 runs (60 to 160 atoms): 69 to 914 s each on 16 vCPUs (Intel Xeon).", "r²SCAN+rVV10 single point of a slab in our DFT code, 3 runs (60 to 160 atoms): 114 to 701 s each on 16 vCPUs (Intel Xeon)."]}